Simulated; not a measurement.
{"material": "amorphous Zr₇₇Nb₂₃ oxide", "nominal_atomic_percent": {"Nb": 7.38, "O": 67.9, "Zr": 24.72}, "how_its_cells_were_made": "The learned potential PET-MAD-S 1.6 cooled 6 melts of about 102 atoms (starting temperature 3500 to 4100 K) at 77 to 91 K/ps, with its pressure corrected to DFT's, to 45% of their starting temperature, and then to 300 K in a few ps. VASP, in r²SCAN+rVV10 without spin, then relaxed each glass's atoms and volume at 0 K. Springs kept the hot anions from pairing. So fast a quench leaves more disorder than a real glass has, and the composition may really crystallise or unmix.", "cell": "Number 2 of 6. One cell's values scatter about the glass's.", "atoms_in_the_cell": {"Nb": 8, "O": 70, "Zr": 25}, "structure": {"method": "A learned potential's quench, last relaxed in r²SCAN+rVV10 by our DFT code.", "cubic_cell_side_angstrom": 10.937, "positions_angstrom": {"Nb": [[2.04, 1.21, 2.08], [7.61, 1.29, 2.65], [5.94, 5.42, 7.96], [0.27, 4.81, 4.39], [2.82, 7.47, 2.95], [7.13, 2.71, 8.92], [3.98, 4.39, 1.03], [9.22, 4.34, 1.94]], "O": [[9.5, 0.6, 9.57], [8.86, 2.45, 1.83], [2.38, 1.34, 6.1], [0.49, 3.51, 8.59], [0.68, 5.9, 9.41], [3.66, 0.77, 3.65], [7.45, 4.8, 1.47], [7.43, 10.27, 6.33], [6.83, 9.38, 9.44], [9.01, 3.32, 9.17], [7.77, 2.29, 7.2], [2.55, 5.97, 1.79], [5.0, 4.43, 2.65], [7.21, 1.53, 10.55], [3.4, 9.23, 3.91], [7.88, 5.43, 7.33], [5.72, 10.08, 0.62], [3.92, 5.92, 8.08], [0.94, 1.9, 0.78], [9.36, 9.2, 8.24], [0.66, 9.7, 6.02], [0.98, 10.29, 1.02], [3.39, 0.18, 1.1], [6.3, 10.86, 3.93], [7.2, 6.0, 3.85], [3.68, 3.81, 5.03], [1.13, 9.19, 8.82], [5.77, 1.21, 8.69], [10.39, 3.96, 0.3], [10.56, 1.4, 6.88], [10.67, 7.01, 7.37], [3.62, 8.73, 9.74], [0.31, 4.77, 2.5], [4.72, 3.06, 10.9], [0.91, 3.12, 4.65], [1.76, 6.1, 4.44], [10.19, 6.56, 4.74], [3.05, 2.85, 2.26], [10.12, 4.44, 6.23], [1.1, 0.44, 3.51], [4.14, 8.19, 1.67], [5.61, 5.59, 6.13], [1.76, 4.88, 6.73], [0.74, 7.62, 0.38], [3.55, 10.29, 6.9], [9.57, 6.14, 1.09], [8.17, 10.72, 1.63], [9.51, 8.94, 10.92], [2.35, 4.42, 10.75], [5.53, 3.59, 7.96], [9.36, 8.89, 3.25], [1.04, 0.78, 9.2], [6.89, 7.5, 0.98], [2.86, 2.9, 8.04], [6.2, 8.5, 3.3], [6.89, 4.52, 9.66], [5.73, 1.36, 1.98], [3.6, 0.55, 9.51], [4.91, 5.93, 0.49], [5.16, 1.61, 5.83], [4.21, 6.63, 3.96], [5.51, 8.19, 7.17], [6.79, 2.59, 4.04], [9.06, 6.49, 9.36], [1.09, 8.22, 3.21], [8.05, 7.82, 5.75], [8.56, 0.62, 4.19], [6.31, 6.91, 9.31], [2.58, 7.56, 6.33], [9.24, 4.38, 3.86]], "Zr": [[5.14, 1.06, 10.79], [3.69, 8.51, 7.68], [1.08, 2.75, 6.64], [9.93, 4.98, 8.16], [0.61, 7.67, 5.75], [10.62, 7.84, 9.43], [8.12, 10.44, 10.57], [7.42, 8.7, 7.53], [7.13, 1.27, 5.65], [4.04, 1.35, 7.53], [10.65, 2.26, 10.06], [10.65, 8.9, 1.74], [4.88, 10.14, 2.67], [4.68, 2.61, 3.83], [5.37, 8.22, 10.72], [8.38, 5.79, 5.36], [7.76, 9.32, 4.27], [10.75, 10.69, 7.88], [3.56, 5.61, 5.73], [2.16, 10.33, 10.27], [0.79, 5.59, 0.63], [2.3, 10.63, 4.97], [5.89, 6.49, 2.59], [2.35, 4.72, 8.71], [7.72, 6.05, 10.79]]}}, "density": {"method": "The volume that VASP's r²SCAN+rVV10 gave after the learned potential's quench.", "known_error": "It was 4% from the measured density (root mean square) in 45 oxide glasses and dense films.", "g_per_cm3": 5.26}, "thermal_conductivity": {"method": "Calculated by the harmonic theory of Allen and Feldman, in r²SCAN+rVV10 without spin, by our plane-wave PAW DFT code. That relaxed the cell's atoms again at its volume, to 0.003 eV/Å, and found its force constants by perturbation theory, at 500 eV and Γ. They were interpolated to 4×4×4 wavevectors, with the long-ranged forces of the Born charges. A mode's diffusivity sums its couplings to the others by the heat flux, and we gave that sum's delta function a Gaussian's standard deviation of 1.1 meV, which is four spacings of the lower half of the modes. The modes have Bose–Einstein statistics, and the structure is frozen at every temperature. Anharmonicity, the long free paths of sound waves, any electrons' heat and a film's interfaces are left out.", "known_error": "It usually reads low, and it failed its check on films. For about 55 bulk oxide glasses at room temperature, it gave a median 0.8 of the measured value, and 0.65 to 1.1 for eight in ten. About a quarter of those were measured as diffusivities, which we multiplied by our own heat capacities. For 19 oxide and nitride films the median was 0.8 too, but that range was 0.5 to 1.6, and it predicted the changes between one laboratory's films no better than assuming none. In–Zn and In–Ga–Zn oxides read 0.45 to 0.75, and no oxide of Hf or Zr could be checked. Other temperatures are nearly unchecked, and the cold values can be much lower still, as Si₃N₄'s was at 100 K.", "at_300_k_w_per_m_k": 0.985, "along_x_y_and_z_at_300_k_w_per_m_k": [0.963, 1.0, 0.988], "by_temperature_w_per_m_k": {"100 K": 0.482, "150 K": 0.677, "200 K": 0.816, "250 K": 0.915, "300 K": 0.985, "400 K": 1.07, "500 K": 1.12, "600 K": 1.15}}, "dielectric_response": {"method": "Perturbation theory in r²SCAN+rVV10 by our DFT code, on a shifted 2×2×2 mesh, with the ions' part from the harmonic modes at Γ. One soft mode can dominate that part in a cell.", "known_error": "These weren't themselves checked against measurements. In 356 oxide cells both constants were a median 2% above those of a method in VASP, whose static constant erred by about 25% against measured oxides. That one was 1.6 to 1.8 times too high for five of nine films with much La or Zr, and only 0.4 to 0.6 of the four highest measured constants, those of Nb₂O₅, SrTa₂O₆, LaLuO₃ and a bismuth borate.", "electronic_dielectric_constant": 4.77, "static_dielectric_constant": 23.5, "mean_born_charges_e": {"Nb": 5.95, "O": -2.58, "Zr": 5.32}}, "run_times": ["r²SCAN+rVV10 relaxation, perturbation theory with a field and Allen–Feldman sums in our DFT code (103 atoms): 522 s on 16 vCPUs (AMD EPYC)."]}